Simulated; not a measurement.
{"layers_of": "CH", "formula": "CH", "series": "Only the coverage changes.", "face": "W(110)", "about": "Part of a network of reactions for the thermal atomic layer deposition of W on itself. The slab was cut from the crystal at rev-vdW-DF2's lattice (a = 3.172 Å), and is 6.7 Å thick, with its lowest 50% of atoms held. In rev-vdW-DF2's tests of this slab with Cl, CO and an adatom, a finer k-mesh than the energies' moved an energy of adsorption by up to 0.04 eV (2.1%), a wider cell (where the site was the same) by 0.010 eV (0.5%), and more held layers by 0.02 eV (0.8%), where the percentages are of those energies' mean size.", "method": "Plane-wave PAW DFT in our DFT code. rev-vdW-DF2 made the structures and vibrations, from starts that learned potentials proposed, and r²SCAN+rVV10, optB88-vdW and RPBE are single points on those structures. optB88-vdW is close kin to rev-vdW-DF2, so their agreement shows little. RPBE has no dispersion, so it binds large fragments too weakly, to the slab and to each other. A star marks what is adsorbed. Energies are electronic, with no zero-point energy unless they say so. PET-MAD ran with D3 dispersion. The slab is W64, with its lowest 32 atoms held, in a cell of 1.14 nm² by 22.5 Å, with a dipole correction. Its k-mesh is 3×3 for structures and 3×3 for energies, which are extrapolated from a Gaussian smearing of 0.2 eV. Each energy had a search for lower electronic states. rev-vdW-DF2's also tested for a magnet, and the other methods have spin only where it found one. Each layer is the lowest that was found with every copy whole and touching the slab, and with no atom of the slab over about 1.8 Å from its site. It has to repeat with the cell, so an order that doesn't fit is missed. Copies may not come within bonding distance, of about 1.25 single bonds, except by metal, Si or B atoms, or as bare P. Nothing here tests a layer against breaking up, or against a compound of the film.", "known_errors": ["Against 9 binding energies of H, O and small molecules on Ru, Rh and Ir, derived from measurements, the mean absolute error was 0.33 eV (29% of the mean size) in rev-vdW-DF2, 0.49 (43%) in r²SCAN+rVV10, 0.33 (29%) in optB88-vdW and 0.29 (25%) in RPBE. In rev-vdW-DF2, all of them were too strong. RPBE's error is mostly that of NH₃ and two alkanes, which it binds too weakly or not at all. In rev-vdW-DF2, 7 differences between them of over 0.2 eV (0.61 on average) were 25% off, and 100% had the right sign. So rev-vdW-DF2 missed our pass mark (0.2 eV and 25%, with differences under 50% off and 85% right in sign). Trends between faces are barely tested. No measured case had a halogen, a precursor or a large ligand, or was on Mo or a compound.", "Against the 7 densest layers seen in vacuum on Ru and Rh, the mean absolute error was 0.10 of a layer (17% of the mean size) in rev-vdW-DF2, 0.14 (23%) in r²SCAN+rVV10, 0.10 (17%) in optB88-vdW and 0.08 (14%) in RPBE. Ours end where one more molecule binds by under 30 kT, partly at assumed temperatures, and Cl's and Br's were 56% and 31% too dense in rev-vdW-DF2, though slow sticking may limit the measured ones. Against 2 measured falls of binding with coverage on Ru, the mean absolute error was 0.18 eV (41% of the mean size) in rev-vdW-DF2, 0.15 (34%) in r²SCAN+rVV10, 0.18 (40%) in optB88-vdW and 0.07 (16%) in RPBE. So rev-vdW-DF2 met our pass mark (20% in the layers, and 0.2 eV and 50% in the falls). No measured case was of a large ligand, or on Mo or a compound.", "For 42 random fragments and faces, a search twice as long from another seed differed by 0.010 eV a copy on average over 216 counts (4% of their mean change with coverage), and 0.24 at worst, where no atom of the slab had moved by over 0.8 Å. Where one had, it was 0.037 eV a copy on average over 69 counts (11% of their mean change with coverage), and 0.23 at worst.", "In 54 random cases with no spin in the narrower cells, VASP's r²SCAN+rVV10 gave the changes in a copy's mean energy with coverage within 0.011 eV of this program's on average (2.4% of their mean size), and 0.05 eV at worst."], "search": "At each count the learned potential PET-MAD began 64 to 96 relaxations, of ordered and random arrangements and of changes to the lowest. Another learned potential also ranked the lowest, with short anneals. DFT relaxed up to 4 of each count, and a lower one may exist.", "reaction": "CH4(g) → CH* + 1.5 H2(g)", "how_to_read": "A further copy's energy is the mean for those added since the row before. Structures have z from the clean slab's highest atom. Distances between copies leave out H. Only the last listed copy vibrates, with everything else still, and it needn't be a typical one.", "clean_face_in_rev-vdW-DF2": {"sides_Å": [[10.99, 0.0], [-3.66, 10.36]], "repeats_of_its_smallest_cell": 16, "work_function_eV": 5.02, "highest_atoms_Å": "W 0.00 0.00 -2.17; W -0.92 2.59 -2.17; W -1.83 5.18 -2.17; W -2.75 7.77 -2.17; W 2.75 0.00 -2.17; W 1.83 2.59 -2.17; W 0.92 5.18 -2.17; W 0.00 7.77 -2.17; W 5.49 0.00 -2.17; W 4.58 2.59 -2.17; W 3.66 5.18 -2.17; W 2.75 7.77 -2.17; W 8.24 0.00 -2.17; W 7.32 2.59 -2.17; W 6.41 5.18 -2.17; W 5.49 7.77 -2.17; W 0.92 1.30 0.00; W 0.00 3.88 0.00; W -0.92 6.47 0.00; W -1.83 9.06 0.00; W 3.66 1.30 0.00; W 2.75 3.88 0.00; W 1.83 6.47 0.00; W 0.92 9.06 0.00; W 6.41 1.29 0.00; W 5.49 3.89 0.00; W 4.58 6.47 0.00; W 3.66 9.06 0.00; W 9.16 1.29 0.00; W 8.24 3.88 0.00; W 7.32 6.47 0.00; W 6.41 9.06 0.00"}, "layers": [{"copies": 1, "per_nm²": 0.9, "each_further_copy_eV": {"rev-vdW-DF2": -0.11, "r²SCAN+rVV10": -0.22, "optB88-vdW": -0.05, "RPBE": 0.23, "range": "0.45 eV, 295% of their mean size (0.17 eV without RPBE)", "signs": "differ, but only by RPBE's"}, "in_rev-vdW-DF2": {"copies_by_their_bonds": {"C to 4 W": 1}, "bonds_to_the_slab_Å": {"C–W": "2.08 to 2.50"}, "mean_bader_charge_e": -1.02, "work_function_eV": 4.91, "largest_move_of_a_slab_atom_Å": 0.09, "the_last_copy's_wavenumbers_cm-1": "205 516 564 649 699 2971", "structure_Å": "C -1.83 5.18 1.26; H -1.83 5.18 2.36"}}, {"copies": 4, "per_nm²": 3.5, "each_further_copy_eV": {"rev-vdW-DF2": -0.23, "r²SCAN+rVV10": -0.3, "optB88-vdW": -0.18, "RPBE": 0.14, "range": "0.44 eV, 207% of their mean size (0.12 eV without RPBE)", "signs": "differ, but only by RPBE's"}, "mean_of_all_copies_eV": {"rev-vdW-DF2": -0.2, "r²SCAN+rVV10": -0.28, "optB88-vdW": -0.15, "RPBE": 0.16}, "in_rev-vdW-DF2": {"copies_by_their_bonds": {"C to 4 W": 4}, "bonds_to_the_slab_Å": {"C–W": "2.07 to 2.52"}, "to_the_nearest_other_copy_Å": "5.49", "mean_bader_charge_e": -1.04, "work_function_eV": 4.59, "largest_move_of_a_slab_atom_Å": 0.08, "the_last_copy's_wavenumbers_cm-1": "194 518 573 640 689 2979", "structure_Å": "C 0.91 5.18 1.26; H 0.91 5.18 2.37; C 8.24 0.00 1.26; H 8.24 0.00 2.37; C 6.41 5.18 1.26; H 6.41 5.18 2.37; C 2.74 0.00 1.26; H 2.75 0.00 2.37"}}, {"copies": 6, "per_nm²": 5.3, "each_further_copy_eV": {"rev-vdW-DF2": 0.56, "r²SCAN+rVV10": 0.55, "optB88-vdW": 0.59, "RPBE": 0.94, "range": "0.39 eV, 59% of their mean size (0.04 eV without RPBE)", "signs": "agree"}, "mean_of_all_copies_eV": {"rev-vdW-DF2": 0.05, "r²SCAN+rVV10": 0.0, "optB88-vdW": 0.1, "RPBE": 0.42}, "in_rev-vdW-DF2": {"copies_by_their_bonds": {"C to 3 W": 4, "C to 4 W": 2}, "bonds_to_the_slab_Å": {"C–W": "2.06 to 2.56"}, "to_the_nearest_other_copy_Å": "3.27 to 3.29", "mean_bader_charge_e": -1.0, "work_function_eV": 4.4, "largest_move_of_a_slab_atom_Å": 0.11, "the_last_copy_is_bonded": "C to 3 W", "the_last_copy's_wavenumbers_cm-1": "197 491 577 636 680 2982", "structure_Å": "C 0.88 5.14 1.32; H 0.84 5.08 2.42; C 4.35 2.72 1.32; H 4.43 2.70 2.42; C 2.78 7.82 1.28; H 2.83 7.88 2.38; C 7.61 2.44 1.33; H 7.52 2.50 2.42; C 7.04 10.60 1.33; H 7.15 10.55 2.42; C 8.42 7.62 1.31; H 8.38 7.69 2.41"}}, {"copies": 8, "per_nm²": 7.0, "each_further_copy_eV": {"rev-vdW-DF2": 0.55, "r²SCAN+rVV10": 0.57, "optB88-vdW": 0.59, "RPBE": 0.96, "range": "0.41 eV, 61% of their mean size (0.04 eV without RPBE)", "signs": "agree"}, "mean_of_all_copies_eV": {"rev-vdW-DF2": 0.18, "r²SCAN+rVV10": 0.14, "optB88-vdW": 0.22, "RPBE": 0.56}, "in_rev-vdW-DF2": {"copies_by_their_bonds": {"C to 3 W": 8}, "bonds_to_the_slab_Å": {"C–W": "2.09 to 2.25"}, "to_the_nearest_other_copy_Å": "3.32", "mean_bader_charge_e": -0.99, "work_function_eV": 4.32, "largest_move_of_a_slab_atom_Å": 0.08, "the_last_copy's_wavenumbers_cm-1": "220 457 575 627 665 2981", "structure_Å": "C 2.17 10.15 1.34; H 2.11 10.31 2.43; C 1.25 4.97 1.34; H 1.21 5.14 2.43; C -3.33 10.15 1.34; H -3.38 10.32 2.43; C 5.14 7.99 1.34; H 5.21 7.83 2.43; C 9.73 2.80 1.34; H 9.78 2.64 2.43; C -0.35 7.99 1.35; H -0.29 7.83 2.43; C 4.23 2.81 1.34; H 4.29 2.65 2.43; C 6.75 4.97 1.34; H 6.70 5.13 2.43"}}, {"copies": 10, "per_nm²": 8.8, "each_further_copy_eV": {"rev-vdW-DF2": 0.85, "r²SCAN+rVV10": 0.93, "optB88-vdW": 0.88, "RPBE": 1.32, "range": "0.47 eV, 47% of their mean size (0.08 eV without RPBE)", "signs": "agree"}, "mean_of_all_copies_eV": {"rev-vdW-DF2": 0.31, "r²SCAN+rVV10": 0.3, "optB88-vdW": 0.35, "RPBE": 0.71}, "in_rev-vdW-DF2": {"copies_by_their_bonds": {"C to 3 W": 8, "C to 4 W": 2}, "bonds_to_the_slab_Å": {"C–W": "2.04 to 2.56"}, "to_the_nearest_other_copy_Å": "3.21 to 3.24", "mean_bader_charge_e": -0.95, "work_function_eV": 4.41, "largest_move_of_a_slab_atom_Å": 0.1, "the_last_copy_is_bonded": "C to 4 W", "the_last_copy's_wavenumbers_cm-1": "193 547 597 632 680 2986", "structure_Å": "C 3.26 -0.29 1.39; H 3.08 -0.23 2.48; C 9.62 2.98 1.39; H 9.74 2.83 2.48; C -2.13 7.34 1.36; H -2.29 7.45 2.44; C 2.23 8.06 1.39; H 2.41 8.00 2.48; C 7.63 0.44 1.36; H 7.79 0.32 2.44; C 6.86 4.79 1.39; H 6.74 4.94 2.48; C 11.00 0.03 1.33; H 11.07 0.12 2.42; C 4.42 2.70 1.36; H 4.49 2.66 2.46; C 1.07 5.07 1.37; H 1.01 5.11 2.46; C 5.47 7.74 1.33; H 5.41 7.65 2.42"}}, {"copies": 12, "per_nm²": 10.5, "each_further_copy_eV": {"rev-vdW-DF2": 0.91, "r²SCAN+rVV10": 0.95, "optB88-vdW": 0.96, "RPBE": 1.44, "range": "0.53 eV, 50% of their mean size (0.05 eV without RPBE)", "signs": "agree"}, "mean_of_all_copies_eV": {"rev-vdW-DF2": 0.41, "r²SCAN+rVV10": 0.41, "optB88-vdW": 0.45, "RPBE": 0.83}, "in_rev-vdW-DF2": {"copies_by_their_bonds": {"C to 3 W": 8, "C to 4 W": 4}, "bonds_to_the_slab_Å": {"C–W": "2.02 to 2.55"}, "to_the_nearest_other_copy_Å": "3.12 to 3.17", "mean_bader_charge_e": -0.92, "work_function_eV": 4.44, "largest_move_of_a_slab_atom_Å": 0.1, "the_last_copy_is_bonded": "C to 3 W", "the_last_copy's_wavenumbers_cm-1": "357 372 624 642 654 3007", "structure_Å": "C 5.14 2.20 1.38; H 4.89 2.37 2.44; C 1.83 2.59 1.35; H 1.83 2.59 2.45; C 10.99 0.00 1.35; H 10.99 0.00 2.46; C 2.19 8.16 1.38; H 2.44 7.99 2.44; C 0.36 5.57 1.38; H 0.61 5.40 2.44; C 7.68 0.39 1.38; H 7.93 0.22 2.44; C 9.52 2.98 1.38; H 9.76 2.81 2.44; C 5.50 7.77 1.35; H 5.50 7.77 2.45; C 3.66 5.18 1.35; H 3.66 5.18 2.45; C 6.97 4.79 1.38; H 6.72 4.96 2.44; C 8.80 7.38 1.38; H 8.55 7.55 2.44; C -0.36 9.96 1.38; H -0.61 10.14 2.44"}}, {"copies": 13, "per_nm²": 11.4, "each_further_copy_eV": {"rev-vdW-DF2": 3.34, "r²SCAN+rVV10": 3.83, "optB88-vdW": 3.45, "RPBE": 3.96, "range": "0.62 eV, 17% of their mean size (0.49 eV without RPBE)", "signs": "agree"}, "mean_of_all_copies_eV": {"rev-vdW-DF2": 0.64, "r²SCAN+rVV10": 0.67, "optB88-vdW": 0.68, "RPBE": 1.07}, "in_rev-vdW-DF2": {"copies_by_their_bonds": {"C to 4 W": 7, "C to 3 W": 6}, "bonds_to_the_slab_Å": {"C–W": "2.05 to 2.62"}, "to_the_nearest_other_copy_Å": "2.72 to 2.90", "mean_bader_charge_e": -0.88, "work_function_eV": 4.29, "largest_move_of_a_slab_atom_Å": 0.19, "the_last_copy_is_bonded": "C to 4 W", "the_last_copy's_wavenumbers_cm-1": "244 511 542 699 778 2991", "structure_Å": "C -3.69 10.37 1.35; H -3.66 10.37 2.45; C 6.74 2.99 1.43; H 6.94 2.93 2.51; C 0.02 7.75 1.34; H 0.00 7.78 2.44; C -1.35 2.90 1.39; H -1.18 2.78 2.48; C 6.08 7.37 1.43; H 5.88 7.44 2.51; C 3.19 7.46 1.39; H 3.02 7.58 2.48; C 4.58 10.36 1.38; H 4.58 10.36 2.48; C 1.86 10.35 1.35; H 1.83 10.35 2.45; C 8.58 5.60 1.43; H 8.72 5.43 2.51; C -0.92 10.36 1.13; H -0.92 10.36 2.23; C 1.82 2.61 1.34; H 1.83 2.58 2.44; C 4.24 4.76 1.43; H 4.11 4.93 2.51; C 0.92 5.18 1.38; H 0.92 5.18 2.48"}}, {"copies": 16, "per_nm²": 14.1, "each_further_copy_eV": {"rev-vdW-DF2": 2.18, "r²SCAN+rVV10": 2.51, "optB88-vdW": 2.3, "RPBE": 2.91, "range": "0.73 eV, 29% of their mean size (0.33 eV without RPBE)", "signs": "agree"}, "mean_of_all_copies_eV": {"rev-vdW-DF2": 0.93, "r²SCAN+rVV10": 1.01, "optB88-vdW": 0.99, "RPBE": 1.42}, "in_rev-vdW-DF2": {"copies_by_their_bonds": {"C to 3 W": 12, "C to 4 W": 4}, "bonds_to_the_slab_Å": {"C–W": "2.03 to 2.17"}, "to_the_nearest_other_copy_Å": "2.65 to 2.75", "mean_bader_charge_e": -0.85, "work_function_eV": 4.33, "largest_move_of_a_slab_atom_Å": 0.71, "the_last_copy_is_bonded": "C to 3 W", "the_last_copy's_wavenumbers_cm-1": "362 407 573 652 694 2983", "structure_Å": "C -2.50 7.66 1.06; H -2.55 7.77 2.17; C 7.85 1.60 1.44; H 7.84 1.62 2.54; C 5.20 2.03 1.38; H 5.14 2.12 2.47; C 3.37 7.21 1.38; H 3.30 7.30 2.48; C 0.57 7.52 1.37; H 0.41 7.62 2.45; C 2.40 2.34 1.37; H 2.24 2.45 2.45; C -0.67 2.48 1.06; H -0.72 2.59 2.17; C 6.02 6.77 1.44; H 6.01 6.80 2.54; C 2.46 9.80 1.38; H 2.39 9.89 2.48; C 1.48 4.93 1.37; H 1.33 5.04 2.45; C 9.40 5.07 1.06; H 9.35 5.18 2.17; C 7.57 10.25 1.06; H 7.52 10.36 2.17; C 8.77 -0.99 1.44; H 8.76 -0.97 2.54; C 6.94 4.19 1.44; H 6.93 4.21 2.54; C 4.29 4.62 1.38; H 4.22 4.71 2.48; C -0.35 10.11 1.37; H -0.50 10.22 2.45"}}], "denser_layers": "With 17 copies PET-MAD's relaxations left no such layer: two copies came within bonding distance (32 starts). DFT didn't try that count. So the last row is where the search ended, and a real layer may saturate before or after it.", "unevenness": "In rev-vdW-DF2 these counts lie above patches of a thinner and a denser layer: 13 (0.87 eV a cell). Either the copies gather into islands, or the cell or the search missed a lower arrangement.", "lower_structures": ["In rev-vdW-DF2, with 13 in the cell, a start in which two copies came within bonding distance ended 2.78 eV a cell lower, so that layer is at best metastable."], "whether_the_methods_agree_on_further_copies": {"margin_eV": 0.05, "on_each_member's_sign": {"agree": 6, "disagree": 2}, "on_each_pair's_order": {"agree": 26, "disagree": 0, "too_close_to_tell": 2}}, "doubts": ["Some of these results are doubtful; see the notes after them."], "notes_on_the_results": {"doubts": ["The layer of 14 has no energy. In DFT two copies joined."]}, "run_times": ["a search for a fragment's layers with the learned potential PET-MAD (100 atoms): 1,212 s on 16 vCPUs (AMD EPYC).", "anneals by molecular dynamics, and relaxations with a learned potential, and not DFT, 9 runs (66 to 96 atoms): 94 to 242 s each on one shared H100.", "relaxations with a learned potential, and not DFT, 9 runs (66 to 96 atoms): 1 to 2 s each on one shared H100.", "rev-vdW-DF2 relaxation of a slab in our DFT code, 33 runs (64 to 96 atoms): 78 to 755 s each on 16 vCPUs (AMD EPYC, Intel Xeon).", "rev-vdW-DF2 single point on a slab in our DFT code, with a search for lower electronic states, 10 runs (64 to 96 atoms): 35 to 963 s each on 16 vCPUs (AMD EPYC, Intel Xeon).", "r²SCAN+rVV10 single point on a slab in our DFT code, with a search for lower electronic states, 9 runs (64 to 96 atoms): 129 to 595 s each on 16 vCPUs (AMD EPYC, Intel Xeon).", "optB88-vdW single point on a slab in our DFT code, with a search for lower electronic states, 9 runs (64 to 96 atoms): 42 to 174 s each on 16 vCPUs (AMD EPYC, Intel Xeon).", "RPBE single point on a slab in our DFT code, with a search for lower electronic states, 9 runs (64 to 96 atoms): 35 to 133 s each on 16 vCPUs (AMD EPYC, Intel Xeon).", "rev-vdW-DF2 force constants of an adsorbate by finite differences in our DFT code, 8 runs (66 to 96 atoms): 262 to 573 s each on 16 vCPUs (AMD EPYC, Intel Xeon)."]}